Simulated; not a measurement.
{"fragment": "N2H4", "formula": "H4N2", "covered_by": "Me-amd*, 5 in the cell, or 3.1 a nm²", "abbreviations": {"Me-amd": "N,N'-dimethylacetamidinate, C4H9N2"}, "face": "Ru(0001)", "about": "Part of a network of reactions for the thermal atomic layer deposition of Ru on itself. The slab was cut from the crystal at rev-vdW-DF2's lattice (a = 2.711, c = 4.276 Å), and is 6.4 Å thick, with its lowest 50% of atoms held. In rev-vdW-DF2's tests of this slab with Cl, CO and an adatom, a finer k-mesh than the energies' moved an energy of adsorption by up to 0.01 eV (0.5%), a wider cell (where the site was the same) by 0.01 eV (0.6%), and more held layers by 0.07 eV (3.3%), where the percentages are of those energies' mean size.", "method": "Plane-wave PAW DFT in our DFT code. rev-vdW-DF2 made the structures and vibrations, from starts that learned potentials proposed, and r²SCAN+rVV10, optB88-vdW and RPBE are single points on those structures. optB88-vdW is close kin to rev-vdW-DF2, so their agreement shows little. RPBE has no dispersion, so it binds large fragments too weakly, to the slab and to each other. A star marks what is adsorbed. Energies are electronic, with no zero-point energy unless they say so. PET-MAD ran with D3 dispersion. The slab is Ru100, with its lowest 50 atoms held, in a cell of 1.59 nm² by 25 Å, with a dipole correction. Its k-mesh is 2×2 shifted for structures and 3×3 shifted for energies, which are extrapolated from a Gaussian smearing of 0.2 eV. Each energy had a search for lower electronic states. rev-vdW-DF2's also tested for a magnet, and the other methods have spin only where it found one. In a bond or a structure the slab's atoms are marked (s) and the layer's (l), and z is from the slab's highest atom under the layer alone. Atoms count as bonded within 1.22 times the sum of their covalent radii plus 0.1 Å, and hollows of different stacking aren't told apart. Wavenumbers are with the slab held still, so by the reduced mass the stretch of a bond to one of its atoms is too low, by up to about half where that atom is much the lighter. The layer is held still too, so the stretch of a heavy atom's bond to one of its light atoms can be several times too low. The layer's copies are spectators, and whatever the equation names is added to them. Every structure has that same count, which stay whole on the slab but are arranged anew, and its energy is taken against the layer alone, as its own search arranged it, which needn't be the lowest way. What is added can squeeze the spectators into the rest of a small cell, which can cost more than on a wide face at this coverage. Only a metal atom that is added, bare or in a complex, may bond to spectators, and not if one of its ligands is their like. Any other bond to one counts as another species, and so as another step. Whether such a layer would form, or last at a process's temperature, isn't tested here.", "the_layer_alone_in_rev-vdW-DF2": {"copies_by_their_bonds": {"N to 1 Ru (×2)": 3, "N to 1 Ru; N to 2 Ru": 2}}, "known_errors": ["Against 9 binding energies of H, O and small molecules on Ru, Rh and Ir, derived from measurements, the mean absolute error was 0.33 eV (29% of the mean size) in rev-vdW-DF2, 0.49 (43%) in r²SCAN+rVV10, 0.33 (29%) in optB88-vdW and 0.29 (25%) in RPBE. In rev-vdW-DF2, all of them were too strong. RPBE's error is mostly that of NH₃ and two alkanes, which it binds too weakly or not at all. In rev-vdW-DF2, 7 differences between them of over 0.2 eV (0.61 on average) were 25% off, and 100% had the right sign. So rev-vdW-DF2 missed our pass mark (0.2 eV and 25%, with differences under 50% off and 85% right in sign). Trends between faces are barely tested. No measured case had a halogen, a precursor or a large ligand, or was on Mo or a compound.", "That check is of clean faces. Among spectators only two values were checked, water's binding among O on Ru and CO's barrier to burning among O on Rh (with 0.44 of a layer, against the measured 0.5), and the mean absolute error was 0.18 eV (20% of the mean size) in rev-vdW-DF2, 0.33 (37%) in r²SCAN+rVV10, 0.18 (21%) in optB88-vdW and 0.27 (30%) in RPBE. These are too few for a pass.", "A lower arrangement may exist. A fragment that is no step's reactant has seldom had such a start.", "Of 161 random states and tops on covered faces, a search twice as long from another seed found one lower by over 0.1 eV for 29 (18%), by 1.12 eV at most, and only a higher one for 25. It found one for 1 of the 2 that had none.", "In 14 random cases with no spin in the narrower cells, VASP's r²SCAN+rVV10 gave the saddles' heights over their two ends within 0.008 eV of this program's on average (1.0% of their mean size), and 0.04 eV at worst."], "search": "The learned potential PET-MAD relaxed 73 starts, and then 32 changes to the lowest. Another learned potential relaxed the lowest again. DFT relaxed 4 of the proposed structures.", "reaction": "N2H4(g) → N2H4*", "its_energy_eV": {"covered": {"rev-vdW-DF2": -0.69, "r²SCAN+rVV10": -0.88, "optB88-vdW": -0.72, "RPBE": 0.62, "range": "1.50 eV, 206% of their mean size (0.19 eV without RPBE)", "signs": "differ, but only by RPBE's"}, "clean": {"rev-vdW-DF2": -1.74, "r²SCAN+rVV10": -1.91, "optB88-vdW": -1.68, "RPBE": -0.78}}, "rise_from_the_clean_face_eV": {"rev-vdW-DF2": 1.05, "r²SCAN+rVV10": 1.04, "optB88-vdW": 0.95, "RPBE": 1.41, "range": "0.46 eV, 41% of their mean size (0.10 eV without RPBE)", "signs": "agree"}, "in_rev-vdW-DF2": {"bonded": "N to 1 Ru", "bonded_on_the_clean_face": "N to 1 Ru (×2)", "bonds_to_the_slab_Å": {"N4–Ru(s)": [2.16]}, "own_bonds_Å": {"N1–H2": 1.04, "N1–H3": 1.03, "N1–N4": 1.47, "N4–H5": 1.03, "N4–H6": 1.02}, "bader_charge_e": 0.08, "bader_charges_e": {"N1": -0.69, "H2": 0.34, "H3": 0.35, "N4": -0.7, "H5": 0.4, "H6": 0.37}, "work_function_eV": {"the_layer_alone": 2.63, "with_it": 2.6}, "wavenumbers_cm-1": "109 179 227 251 321 402 547 891 1061 1097 1195 1416 1536 1586 3175 3298 3315 3419", "to_the_nearest_spectators_Å": ["H5–N(l) 1.96", "H3–H(l) 2.11", "H3–C(l) 2.26"], "structure_Å": "N1 0.00 0.00 2.88; H2 0.89 0.02 2.35; H3 -0.38 -0.93 2.64; N4 -0.85 0.91 2.11; H5 -0.51 1.86 2.31; H6 -1.80 0.83 2.49; Ru(s) -0.86 0.84 -0.04; N(l) 0.74 3.35 2.08; H(l) 1.28 -2.23 2.60; C(l) -1.78 -2.69 2.77"}, "notes": ["Some of the clean face's values are from a cell of another width."], "run_times": ["a search for a fragment's layers with the learned potential PET-MAD (220 atoms): 5,787 s on 16 vCPUs (AMD EPYC).", "anneals by molecular dynamics, and relaxations with a learned potential, and not DFT (175 atoms): 136 s on one shared H100.", "relaxations with a learned potential, and not DFT, 2 runs (175 to 181 atoms): 2 to 3 s each on one shared H100.", "rev-vdW-DF2 relaxation of a slab in our DFT code, 8 runs (175 to 181 atoms): 212 to 1,157 s each on 16 vCPUs (AMD EPYC, Intel Xeon).", "rev-vdW-DF2 single point on a slab in our DFT code, with a search for lower electronic states, 3 runs (175 to 181 atoms): 58 to 914 s each on 16 vCPUs (AMD EPYC).", "a search for a fragment's poses with the learned potential PET-MAD (106 atoms): 143 s on 16 vCPUs (AMD EPYC).", "a search for a fragment's poses among spectators with the learned potential PET-MAD (181 atoms): 1,134 s on 16 vCPUs (AMD EPYC).", "r²SCAN+rVV10 single point on a slab in our DFT code, with a search for lower electronic states, 2 runs (175 to 181 atoms): 311 to 390 s each on 16 vCPUs (AMD EPYC).", "optB88-vdW single point on a slab in our DFT code, with a search for lower electronic states, 2 runs (175 to 181 atoms): 117 to 175 s each on 16 vCPUs (AMD EPYC, Intel Xeon).", "RPBE single point on a slab in our DFT code, with a search for lower electronic states, 2 runs (175 to 181 atoms): 86 to 353 s each on 16 vCPUs (AMD EPYC, Intel Xeon).", "rev-vdW-DF2 force constants of an adsorbate by finite differences in our DFT code (181 atoms): 4,964 s on 16 vCPUs (Intel Xeon)."]}